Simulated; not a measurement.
{"formula": "Y5Co2O12", "space_group": "P1", "property": "band gap and magnetic moments under pressure", "method": {"name": "r²SCAN+U (U = 2.3 eV on Co), from cells of slightly less and more volume with the shape and atoms relaxed, at 0 K", "program": "dft", "known_error": "In our tests of r²SCAN on nine mostly stiff crystals without moments, the gap's dE/d ln V was on average 1.0 eV from the measured one and its dE/dP 7 meV per GPa, though a soft crystal's error per GPa can be many times that, and those tests say nothing of a magnet's slopes."}, "notes": ["The remaining notes are on the crystal's structure and ground state.", "In our tests on oxides, the gap in r²SCAN with a U missed measured ones by 0.5 eV on average, and was about as often too wide as too narrow.", "r²SCAN+U can choose the wrong magnetic order, or give one to a crystal that really has none.", "With a U, an order of the d orbitals can distort a crystal far more than it really does."], "caution": "Some of these results are doubtful; see the notes after them.", "structure": {"cell": {"a": 5.716, "b": 6.695, "c": 7.147, "alpha": 105.46, "beta": 90.1, "gamma": 115.22}, "sites": [["Y", "1a", 0, 0, 0], ["Y", "1a", 0.0016, 0.9947, 0.4781], ["Y", "1a", 0.3071, 0.6119, 0.1426], ["Y", "1a", 0.6125, 0.2241, 0.2872], ["Y", "1a", 0.617, 0.227, 0.809], ["Co", "1a", 0.0725, 0.611, 0.6441], ["Co", "1a", 0.5601, 0.6114, 0.6429], ["O", "1a", 0.2084, 0.9223, 0.7202], ["O", "1a", 0.2103, 0.9157, 0.2185], ["O", "1a", 0.3107, 0.6131, 0.8162], ["O", "1a", 0.3143, 0.6094, 0.4739], ["O", "1a", 0.404, 0.3051, 0.065], ["O", "1a", 0.4091, 0.2916, 0.566], ["O", "1a", 0.7107, 0.918, 0.2212], ["O", "1a", 0.7282, 0.9311, 0.7217], ["O", "1a", 0.8115, 0.6118, 0.8172], ["O", "1a", 0.8155, 0.611, 0.4668], ["O", "1a", 0.8972, 0.3001, 0.5657], ["O", "1a", 0.9067, 0.308, 0.0683]], "relaxed_in": "r²SCAN+U (U = 2.3 eV on Co)", "starting_structure": "a guess, made by putting other elements into another crystal's structure, and relaxing or resizing it with learned potentials"}, "values": {"gap_slope_with_pressure_meV_per_GPa": -7.3, "gap_slope_with_log_volume_eV": 1.2, "least_direct_gap_slope_with_log_volume_eV": 0.98, "log_moment_slope_with_log_volume": 0.77, "hydrostatic_bulk_modulus_GPa": 166}, "ground_state": {"method": "r²SCAN+U", "program": "dft", "energy_above_hull_meV_per_atom": 22, "band_gap_eV": 0.64, "magnetic_order": "antiferromagnetic"}, "notes_on_the_results": {"notes": ["With 2% less and more volume (steps of 0.02 in ln V), and the shape and atoms relaxed, in the same magnetic order, the pressure changes by +3.47 and −3.17 GPa, which is a bulk modulus of 166 GPa. Each 1% of volume changes a by 0.33%, b by 0.27% and c by 0.42%, and the angles too.", "The r²SCAN+U gap changes by −24 meV when squeezed and by +25 meV when stretched, so dE/d ln V is 1.20 eV and dE/dP is −7.3 meV per GPa.", "The least direct gap changes by −20 meV when squeezed and by +20 meV when stretched, so its dE/d ln V is 0.98 eV and its dE/dP is −5.9 meV per GPa.", "The integral of the spin density's size, which is 0.19 μB per atom, changes by −1.47% when squeezed and by +1.61% when stretched, so d ln m/d ln V is 0.77.", "A slope of under 1 eV in the volume is within the method's error, so even its sign is unsure.", "The remaining notes are on the crystal's structure and ground state.", "The crystal's structure is within 0.1 Å of space group C2.", "The crystal's relaxation began in space group C2/m with 19 atoms in the primitive cell, and didn't keep that symmetry."]}, "run_times": {"this_property": ["r²SCAN+U relaxation in a fixed cell, 9 runs (38 atoms, 96 k-points, spin-polarised): from 4.7 min (2 steps) to 10 min (6 steps) on 16 vCPUs (AMD EPYC), summing to 78 min.", "r²SCAN+U single point with band energies, 3 runs (38 atoms, 96 k-points, bands at 54 k-points, spin-polarised): 3.3 to 3.7 min each on 16 vCPUs (AMD EPYC), summing to 11 min.", "Together these used 24 vCPU-hours."]}}